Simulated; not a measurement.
{"material": "amorphous Ta₀.₈Nb₀.₂O₂.₅ on GaN", "family": "amorphous insulators on GaN and silicon carbide", "design": {"channel": "GaN", "host": "Ta", "guest": "Nb", "share": 0.2, "nitrogen": 0}, "what": "one periodic stack of amorphous Ta₀.₈Nb₀.₂O₂.₅ and GaN(0001), with two interfaces", "formula": "Ga120Nb6Ta24H18N120O84", "method": "Quenched from the melt with the learned potential PET-MAD, and partly relaxed in r²SCAN with the channel's inner planes held. The barriers use this stack's line-up, HSE06 edges for the channel, and dielectric-dependent PBE0 edges for the vibrating glass. The channel is two mirrored halves, whose backs are capped with hydrogen and face each other across a gap.", "check_against_measurements": {"summary": "Barriers for holes were compared with 18 photoemission values from three groups, mostly of simple oxides on GaN. A change of insulator within one group's values was 0.63 eV off, against 1.03 eV for predicting no change, but among the metal oxides alone it was hardly better than predicting no change. Barriers for electrons failed the same check (1.6 eV off, no better than no change), and oxynitrides, the interface's own dipole and the other properties are unchecked.", "properties": {"barrier for holes": {"bar": "missed, with an error in a change of 0.63 eV, where 0.5 was allowed and predicting no change gives 1.03", "least_change_taken_as_resolved": "0.65 eV"}}, "failed": {"barrier for electrons": "an error in a change of 1.63 eV, against a bar of 0.50 and 1.60 for predicting no change"}}, "known_limit": "Against 12 measured cases on GaN and SiC, ten of this method's conduction edges were within about 0.8 eV, as often high as low. MgO's was about 3 eV too low, and that of an oxide of Al and Ti 1.5 eV too high. So a change in the barrier for electrons between insulators was no better than predicting none.", "caveats": ["By our own rule, a cell is partly crystallised if its cations' strongest Bragg peak is over half a perfect crystal's. Glassy ones have 0.15 to 0.4 of it, and some lie between.", "The hybrid's gaps of these glasses can miss those of real films by about 2 eV either way. Silica's is 9.9 eV against a measured 8.9 (Afanas'ev and Stesmans, 2000), and MgO's barriers on GaN are 2.3 eV for holes and 0.1 for electrons, against a measured 1.2 and 2.8 (Supardan and colleagues, 2019)."], "against_photoemission": "This very pair wasn't compared. In the check's Ta₂O₅ on GaN, the insulator's conduction edge over the channel's valence edge is 0.78 eV above one group's measured value, and the barrier for holes is 0.44 eV above one group's measured value. This design may miss by another amount.", "quench_ps": 13.8, "partly_crystallised": false, "strongest_bragg_peak_of_the_cations": 0.293, "barriers_ev": {"electrons": 1.081, "holes": 1.304}, "r2scan_gap_at_one_k_point_ev": 2.331, "largest_force_left_ev_angstrom": 0.051, "structure_from_learned_potential": {"lattice_angstrom": [[9.567, 5.524, 0.0], [-9.567, 5.524, 0.0], [0.0, 0.0, 47.525]], "sites_fractional": [["Ga", 0.9969, 0.4985, 0.5893], ["Ga", 0.1662, 0.8315, 0.5909], ["Ga", 0.9989, 0.0021, 0.5918], ["Ga", 0.1656, 0.3337, 0.5897], ["Ga", 0.3326, 0.6662, 0.5888], ["Ga", 0.3301, 0.166, 0.5909], ["Ga", 0.4989, 0.5025, 0.5915], ["Ga", 0.6672, 0.836, 0.588], ["Ga", 0.4955, 0.9947, 0.5899], ["Ga", 0.663, 0.3289, 0.591], ["Ga", 0.8304, 0.6642, 0.5892], ["Ga", 0.8307, 0.1671, 0.589], ["N", 0.1655, 0.6658, 0.5764], ["N", 0.3301, 0.9991, 0.5771], ["N", 0.166, 0.1662, 0.5771], ["N", 0.3326, 0.4991, 0.5769], ["N", 0.4992, 0.8331, 0.5757], ["N", 0.4978, 0.335, 0.5782], ["N", 0.6652, 0.6666, 0.5767], ["N", 0.834, 0.0015, 0.5764], ["N", 0.6621, 0.1624, 0.5768], ["N", 0.8271, 0.495, 0.5765], ["N", 0.0001, 0.8352, 0.5779], ["N", 0.9986, 0.3337, 0.5762], ["Ga", 0.1665, 0.6667, 0.5356], ["Ga", 0.3327, 0.9998, 0.536], ["Ga", 0.1666, 0.1661, 0.5361], ["Ga", 0.3335, 0.4997, 0.5358], ["Ga", 0.4999, 0.8337, 0.5351], ["Ga", 0.4997, 0.3338, 0.5365], ["Ga", 0.6663, 0.6661, 0.5356], ["Ga", 0.8341, 0.0005, 0.5355], ["Ga", 0.6659, 0.166, 0.5358], ["Ga", 0.8321, 0.4988, 0.5357], ["Ga", 0.0007, 0.8344, 0.5363], ["Ga", 0.0002, 0.3338, 0.5355], ["N", 0.0, 0.5, 0.5223], ["N", 0.1667, 0.8333, 0.5223], ["N", 0.0, 0.0, 0.5223], ["N", 0.1667, 0.3333, 0.5223], ["N", 0.3333, 0.6667, 0.5223], ["N", 0.3333, 0.1667, 0.5223], ["N", 0.5, 0.5, 0.5223], ["N", 0.6667, 0.8333, 0.5223], ["N", 0.5, 0.0, 0.5223], ["N", 0.6667, 0.3333, 0.5223], ["N", 0.8333, 0.6667, 0.5223], ["N", 0.8333, 0.1667, 0.5223], ["Ga", 0.0, 0.5, 0.4811], ["Ga", 0.1667, 0.8333, 0.4811], ["Ga", 0.0, 0.0, 0.4811], ["Ga", 0.1667, 0.3333, 0.4811], ["Ga", 0.3333, 0.6667, 0.4811], ["Ga", 0.3333, 0.1667, 0.4811], ["Ga", 0.5, 0.5, 0.4811], ["Ga", 0.6667, 0.8333, 0.4811], ["Ga", 0.5, 0.0, 0.4811], ["Ga", 0.6667, 0.3333, 0.4811], ["Ga", 0.8333, 0.6667, 0.4811], ["Ga", 0.8333, 0.1667, 0.4811], ["N", 0.1667, 0.6667, 0.4676], ["N", 0.3333, 1.0, 0.4676], ["N", 0.1667, 0.1667, 0.4676], ["N", 0.3333, 0.5, 0.4676], ["N", 0.5, 0.8333, 0.4676], ["N", 0.5, 0.3333, 0.4676], ["N", 0.6667, 0.6667, 0.4676], ["N", 0.8333, 1.0, 0.4676], ["N", 0.6667, 0.1667, 0.4676], ["N", 0.8333, 0.5, 0.4676], ["N", 0.0, 0.8333, 0.4676], ["N", 1.0, 0.3333, 0.4676], ["Ga", 0.1667, 0.6667, 0.4264], ["Ga", 0.3333, 1.0, 0.4264], ["Ga", 0.1667, 0.1667, 0.4264], ["Ga", 0.3333, 0.5, 0.4264], ["Ga", 0.5, 0.8333, 0.4264], ["Ga", 0.5, 0.3333, 0.4264], ["Ga", 0.6667, 0.6667, 0.4264], ["Ga", 0.8333, 1.0, 0.4264], ["Ga", 0.6667, 0.1667, 0.4264], ["Ga", 0.8333, 0.5, 0.4264], ["Ga", 0.0, 0.8333, 0.4264], ["Ga", 1.0, 0.3333, 0.4264], ["N", 0.0, 0.5, 0.413], ["N", 0.1667, 0.8333, 0.413], ["N", 0.0, 0.0, 0.413], ["N", 0.1667, 0.3333, 0.413], ["N", 0.3333, 0.6667, 0.413], ["N", 0.3333, 0.1667, 0.413], ["N", 0.5, 0.5, 0.413], ["N", 0.6667, 0.8333, 0.413], ["N", 0.5, 0.0, 0.413], ["N", 0.6667, 0.3333, 0.413], ["N", 0.8333, 0.6667, 0.413], ["N", 0.8333, 0.1667, 0.413], ["Ga", 0.0, 0.5, 0.3718], ["Ga", 0.1667, 0.8333, 0.3718], ["Ga", 0.0, 0.0, 0.3718], ["Ga", 0.1667, 0.3333, 0.3718], ["Ga", 0.3333, 0.6667, 0.3718], ["Ga", 0.3333, 0.1667, 0.3718], ["Ga", 0.5, 0.5, 0.3718], ["Ga", 0.6667, 0.8333, 0.3718], ["Ga", 0.5, 0.0, 0.3718], ["Ga", 0.6667, 0.3333, 0.3718], ["Ga", 0.8333, 0.6667, 0.3718], ["Ga", 0.8333, 0.1667, 0.3718], ["N", 0.1667, 0.6667, 0.3583], ["N", 0.3333, 1.0, 0.3583], ["N", 0.1667, 0.1667, 0.3583], ["N", 0.3333, 0.5, 0.3583], ["N", 0.5, 0.8333, 0.3583], ["N", 0.5, 0.3333, 0.3583], ["N", 0.6667, 0.6667, 0.3583], ["N", 0.8333, 1.0, 0.3583], ["N", 0.6667, 0.1667, 0.3583], ["N", 0.8333, 0.5, 0.3583], ["N", 0.0, 0.8333, 0.3583], ["N", 1.0, 0.3333, 0.3583], ["H", 0.3333, 1.0, 0.3369], ["H", 0.1667, 0.1667, 0.3369], ["H", 0.3333, 0.5, 0.3369], ["H", 0.5, 0.8333, 0.3369], ["H", 0.6667, 0.6667, 0.3369], ["H", 0.6667, 0.1667, 0.3369], ["H", 0.8333, 0.5, 0.3369], ["H", 0.0, 0.8333, 0.3369], ["H", 1.0, 0.3333, 0.3369], ["Ga", 0.997, 0.4983, 0.0009], ["Ga", 0.1658, 0.8326, 0.0014], ["Ga", 0.9962, 0.998, 0.0004], ["Ga", 0.1638, 0.3333, 0.0018], ["Ga", 0.3322, 0.6651, 0.0006], ["Ga", 0.3241, 0.1627, 0.9981], ["Ga", 0.497, 0.4982, 0.0014], ["Ga", 0.6656, 0.8315, 0.9992], ["Ga", 0.4988, 0.9977, 0.9994], ["Ga", 0.6578, 0.3228, 0.9971], ["Ga", 0.8332, 0.6657, 0.0005], ["Ga", 0.8311, 0.167, 0.0012], ["N", 0.1648, 0.6641, 0.0143], ["N", 0.3326, 0.001, 0.0129], ["N", 0.1617, 0.1653, 0.0139], ["N", 0.3306, 0.4998, 0.0147], ["N", 0.4991, 0.8308, 0.013], ["N", 0.4941, 0.328, 0.0122], ["N", 0.6654, 0.6648, 0.0137], ["N", 0.83, 0.999, 0.0135], ["N", 0.6637, 0.1637, 0.0139], ["N", 0.8261, 0.4935, 0.012], ["N", 0.9999, 0.8334, 0.0142], ["N", 0.9978, 0.3339, 0.0147], ["Ga", 0.1666, 0.666, 0.0549], ["Ga", 0.3338, 0.0008, 0.0541], ["Ga", 0.1665, 0.1664, 0.0546], ["Ga", 0.3331, 0.5003, 0.0551], ["Ga", 0.5002, 0.8333, 0.0542], ["Ga", 0.4994, 0.3319, 0.0537], ["Ga", 0.6667, 0.6668, 0.0545], ["Ga", 0.8328, 0.9999, 0.0545], ["Ga", 0.6663, 0.1667, 0.0544], ["Ga", 0.8317, 0.4983, 0.0538], ["Ga", 0.0001, 0.8335, 0.0548], ["Ga", 1.0, 0.3336, 0.0551], ["N", 0.0, 0.5, 0.0681], ["N", 0.1667, 0.8333, 0.0681], ["N", 0.0, 0.0, 0.0681], ["N", 0.1667, 0.3333, 0.0681], ["N", 0.3333, 0.6667, 0.0681], ["N", 0.3333, 0.1667, 0.0681], ["N", 0.5, 0.5, 0.0681], ["N", 0.6667, 0.8333, 0.0681], ["N", 0.5, 0.0, 0.0681], ["N", 0.6667, 0.3333, 0.0681], ["N", 0.8333, 0.6667, 0.0681], ["N", 0.8333, 0.1667, 0.0681], ["Ga", 0.0, 0.5, 0.1093], ["Ga", 0.1667, 0.8333, 0.1093], ["Ga", 0.0, 0.0, 0.1093], ["Ga", 0.1667, 0.3333, 0.1093], ["Ga", 0.3333, 0.6667, 0.1093], ["Ga", 0.3333, 0.1667, 0.1093], ["Ga", 0.5, 0.5, 0.1093], ["Ga", 0.6667, 0.8333, 0.1093], ["Ga", 0.5, 0.0, 0.1093], ["Ga", 0.6667, 0.3333, 0.1093], ["Ga", 0.8333, 0.6667, 0.1093], ["Ga", 0.8333, 0.1667, 0.1093], ["N", 0.1667, 0.6667, 0.1228], ["N", 0.3333, 1.0, 0.1228], ["N", 0.1667, 0.1667, 0.1228], ["N", 0.3333, 0.5, 0.1228], ["N", 0.5, 0.8333, 0.1228], ["N", 0.5, 0.3333, 0.1228], ["N", 0.6667, 0.6667, 0.1228], ["N", 0.8333, 1.0, 0.1228], ["N", 0.6667, 0.1667, 0.1228], ["N", 0.8333, 0.5, 0.1228], ["N", 0.0, 0.8333, 0.1228], ["N", 1.0, 0.3333, 0.1228], ["Ga", 0.1667, 0.6667, 0.1639], ["Ga", 0.3333, 1.0, 0.1639], ["Ga", 0.1667, 0.1667, 0.1639], ["Ga", 0.3333, 0.5, 0.1639], ["Ga", 0.5, 0.8333, 0.1639], ["Ga", 0.5, 0.3333, 0.1639], ["Ga", 0.6667, 0.6667, 0.1639], ["Ga", 0.8333, 1.0, 0.1639], ["Ga", 0.6667, 0.1667, 0.1639], ["Ga", 0.8333, 0.5, 0.1639], ["Ga", 0.0, 0.8333, 0.1639], ["Ga", 1.0, 0.3333, 0.1639], ["N", 0.0, 0.5, 0.1774], ["N", 0.1667, 0.8333, 0.1774], ["N", 0.0, 0.0, 0.1774], ["N", 0.1667, 0.3333, 0.1774], ["N", 0.3333, 0.6667, 0.1774], ["N", 0.3333, 0.1667, 0.1774], ["N", 0.5, 0.5, 0.1774], ["N", 0.6667, 0.8333, 0.1774], ["N", 0.5, 0.0, 0.1774], ["N", 0.6667, 0.3333, 0.1774], ["N", 0.8333, 0.6667, 0.1774], ["N", 0.8333, 0.1667, 0.1774], ["Ga", 0.0, 0.5, 0.2186], ["Ga", 0.1667, 0.8333, 0.2186], ["Ga", 0.0, 0.0, 0.2186], ["Ga", 0.1667, 0.3333, 0.2186], ["Ga", 0.3333, 0.6667, 0.2186], ["Ga", 0.3333, 0.1667, 0.2186], ["Ga", 0.5, 0.5, 0.2186], ["Ga", 0.6667, 0.8333, 0.2186], ["Ga", 0.5, 0.0, 0.2186], ["Ga", 0.6667, 0.3333, 0.2186], ["Ga", 0.8333, 0.6667, 0.2186], ["Ga", 0.8333, 0.1667, 0.2186], ["N", 0.1667, 0.6667, 0.2321], ["N", 0.3333, 1.0, 0.2321], ["N", 0.1667, 0.1667, 0.2321], ["N", 0.3333, 0.5, 0.2321], ["N", 0.5, 0.8333, 0.2321], ["N", 0.5, 0.3333, 0.2321], ["N", 0.6667, 0.6667, 0.2321], ["N", 0.8333, 1.0, 0.2321], ["N", 0.6667, 0.1667, 0.2321], ["N", 0.8333, 0.5, 0.2321], ["N", 0.0, 0.8333, 0.2321], ["N", 1.0, 0.3333, 0.2321], ["H", 0.3333, 1.0, 0.2535], ["H", 0.1667, 0.1667, 0.2535], ["H", 0.3333, 0.5, 0.2535], ["H", 0.5, 0.8333, 0.2535], ["H", 0.6667, 0.6667, 0.2535], ["H", 0.6667, 0.1667, 0.2535], ["H", 0.8333, 0.5, 0.2535], ["H", 0.0, 0.8333, 0.2535], ["H", 1.0, 0.3333, 0.2535], ["O", 0.6842, 0.1287, 0.9081], ["Ta", 0.1284, 0.1007, 0.9333], ["O", 0.643, 0.2718, 0.7953], ["O", 0.9867, 0.5198, 0.627], ["Ta", 0.9927, 0.3222, 0.9375], ["O", 0.506, 0.995, 0.9614], ["O", 0.9836, 0.9117, 0.9145], ["Ta", 0.6077, 0.646, 0.8854], ["O", 0.9283, 0.0772, 0.788], ["O", 0.7781, 0.916, 0.7253], ["O", 0.9743, 0.8529, 0.7246], ["O", 0.5846, 0.2333, 0.7384], ["Nb", 0.0575, 0.5712, 0.7658], ["O", 0.0148, 0.5076, 0.9608], ["O", 0.02, 0.1845, 0.9195], ["O", 0.2876, 0.0213, 0.724], ["O", 0.2564, 0.2701, 0.8567], ["Ta", 0.2551, 0.9084, 0.8831], ["O", 0.0857, 0.4133, 0.7681], ["O", 0.1668, 0.8025, 0.6303], ["O", 0.1719, 0.8007, 0.9636], ["O", 0.859, 0.2113, 0.9636], ["Ta", 0.091, 0.2383, 0.7712], ["Ta", 0.016, 0.4263, 0.8321], ["O", 0.0132, 0.1929, 0.7346], ["O", 0.4299, 0.0153, 0.8036], ["O", 0.8985, 0.4443, 0.8575], ["Ta", 0.3057, 0.3542, 0.8205], ["O", 0.1488, 0.324, 0.6282], ["O", 0.8611, 0.3176, 0.7216], ["O", 0.1082, 0.5788, 0.7264], ["Ta", 0.5497, 0.1283, 0.9325], ["O", 0.3826, 0.7598, 0.804], ["O", 0.5147, 0.2518, 0.9076], ["O", 0.5045, 0.5388, 0.6305], ["O", 0.4355, 0.2894, 0.8172], ["Ta", 0.9798, 0.6556, 0.6492], ["O", 0.4623, 0.9461, 0.7455], ["O", 0.324, 0.8245, 0.8582], ["O", 0.5093, 0.2132, 0.6855], ["O", 0.8428, 0.662, 0.6276], ["Nb", 0.7939, 0.2632, 0.8786], ["O", 0.3889, 0.9787, 0.9121], ["O", 0.867, 0.4873, 0.7626], ["O", 0.7748, 0.6965, 0.8609], ["O", 0.4024, 0.542, 0.8235], ["O", 0.6593, 0.8421, 0.6272], ["Ta", 0.3362, 0.4896, 0.9375], ["Ta", 0.5286, 0.9027, 0.7803], ["O", 0.9953, 0.0384, 0.6296], ["Ta", 0.478, 0.1437, 0.6487], ["O", 0.2247, 0.0745, 0.9021], ["Ta", 0.991, 0.4579, 0.6979], ["Ta", 0.1669, 0.6633, 0.941], ["O", 0.4636, 0.5007, 0.9639], ["O", 0.1608, 0.346, 0.9628], ["O", 0.077, 0.8691, 0.8662], ["O", 0.5876, 0.795, 0.7679], ["Ta", 0.3176, 0.7889, 0.6555], ["O", 0.8558, 0.6979, 0.9628], ["Ta", 0.1336, 0.9292, 0.7469], ["Nb", 0.873, 0.8693, 0.6922], ["O", 0.4624, 0.9763, 0.6291], ["Ta", 0.9091, 0.8726, 0.8729], ["O", 0.906, 0.2133, 0.8592], ["Ta", 0.8173, 0.0949, 0.7214], ["Nb", 0.7308, 0.2838, 0.7625], ["O", 0.028, 0.3384, 0.6769], ["Ta", 0.9922, 0.1902, 0.6473], ["O", 0.2964, 0.3163, 0.9179], ["O", 0.1543, 0.7384, 0.9064], ["O", 0.132, 0.0669, 0.7672], ["O", 0.6898, 0.8312, 0.9608], ["O", 0.6663, 0.989, 0.8132], ["O", 0.0608, 0.5722, 0.8073], ["O", 0.2813, 0.3279, 0.7791], ["O", 0.1937, 0.5318, 0.8513], ["O", 0.3727, 0.1028, 0.8599], ["O", 0.6287, 0.2779, 0.6288], ["Ta", 0.481, 0.065, 0.7139], ["O", 0.736, 0.1111, 0.7582], ["O", 0.1511, 0.6585, 0.6732], ["O", 0.6219, 0.2753, 0.9598], ["O", 0.9081, 0.991, 0.8452], ["O", 0.6948, 0.6264, 0.9188], ["O", 0.1033, 0.2974, 0.8161], ["O", 0.6971, 0.7323, 0.6783], ["O", 0.2649, 0.1322, 0.9608], ["Ta", 0.4981, 0.1646, 0.826], ["O", 0.9806, 0.8209, 0.671], ["O", 0.5284, 0.7368, 0.8609], ["O", 0.8456, 0.1818, 0.628], ["O", 0.1289, 0.7743, 0.7656], ["O", 0.6521, 0.0677, 0.7021], ["O", 0.4504, 0.613, 0.9103], ["O", 0.6457, 0.2053, 0.8528], ["O", 0.4417, 0.7416, 0.6756], ["O", 0.8977, 0.3715, 0.911], ["O", 0.5126, 0.4527, 0.8753], ["Nb", 0.5527, 0.6995, 0.6508], ["O", 0.361, 0.6887, 0.6271], ["O", 0.3851, 0.9569, 0.6781], ["Ta", 0.3677, 0.691, 0.8405], ["Ta", 0.3761, 0.2609, 0.8861], ["O", 0.3376, 0.1561, 0.6304], ["O", 0.8834, 0.5242, 0.6799], ["O", 0.7533, 0.8516, 0.8978], ["O", 0.8703, 0.2765, 0.8085], ["Nb", 0.8521, 0.0976, 0.8206], ["O", 0.9121, 0.0578, 0.6829], ["Ta", 0.8088, 0.7994, 0.9385], ["O", 0.1685, 0.4956, 0.9215], ["O", 0.9827, 0.9904, 0.9615], ["O", 0.3206, 0.6542, 0.9603]]}, "structure_after_r2scan": {"lattice_angstrom": [[9.567, 5.524, 0.0], [-9.567, 5.524, 0.0], [0.0, 0.0, 47.525]], "sites_fractional": [["Ga", 0.9984, 0.4988, 0.5893], ["Ga", 0.1679, 0.8314, 0.5911], ["Ga", 0.0006, 0.0023, 0.5917], ["Ga", 0.1671, 0.3336, 0.5896], ["Ga", 0.3341, 0.6663, 0.5887], ["Ga", 0.3314, 0.1657, 0.5911], ["Ga", 0.5004, 0.5026, 0.5915], ["Ga", 0.6684, 0.8359, 0.5881], ["Ga", 0.4973, 0.9948, 0.59], ["Ga", 0.6641, 0.3286, 0.5911], ["Ga", 0.8325, 0.6644, 0.5895], ["Ga", 0.833, 0.1673, 0.5893], ["N", 0.167, 0.6662, 0.5763], ["N", 0.3318, 0.9991, 0.5771], ["N", 0.1678, 0.1663, 0.577], ["N", 0.3342, 0.4993, 0.5769], ["N", 0.5008, 0.8334, 0.5757], ["N", 0.499, 0.3348, 0.5782], ["N", 0.6671, 0.6669, 0.5768], ["N", 0.8353, 0.0015, 0.5765], ["N", 0.6642, 0.1626, 0.5769], ["N", 0.8282, 0.4948, 0.5766], ["N", 0.002, 0.8352, 0.578], ["N", 0.0001, 0.3339, 0.5762], ["Ga", 0.1667, 0.6669, 0.5356], ["Ga", 0.3328, 0.9998, 0.536], ["Ga", 0.1669, 0.1663, 0.536], ["Ga", 0.3336, 0.4997, 0.5358], ["Ga", 0.5001, 0.8339, 0.5351], ["Ga", 0.4999, 0.3337, 0.5365], ["Ga", 0.6665, 0.6662, 0.5357], ["Ga", 0.8343, 0.0006, 0.5356], ["Ga", 0.6663, 0.1661, 0.5358], ["Ga", 0.8322, 0.4988, 0.5358], ["Ga", 0.0009, 0.8343, 0.5364], ["Ga", 0.0002, 0.3337, 0.5355], ["N", 0.0, 0.5, 0.5223], ["N", 0.1667, 0.8333, 0.5223], ["N", 0.0, 0.0, 0.5223], ["N", 0.1667, 0.3333, 0.5223], ["N", 0.3333, 0.6667, 0.5223], ["N", 0.3333, 0.1667, 0.5223], ["N", 0.5, 0.5, 0.5223], ["N", 0.6667, 0.8333, 0.5223], ["N", 0.5, 0.0, 0.5223], ["N", 0.6667, 0.3333, 0.5223], ["N", 0.8333, 0.6667, 0.5223], ["N", 0.8333, 0.1667, 0.5223], ["Ga", 0.0, 0.5, 0.4811], ["Ga", 0.1667, 0.8333, 0.4811], ["Ga", 0.0, 0.0, 0.4811], ["Ga", 0.1667, 0.3333, 0.4811], ["Ga", 0.3333, 0.6667, 0.4811], ["Ga", 0.3333, 0.1667, 0.4811], ["Ga", 0.5, 0.5, 0.4811], ["Ga", 0.6667, 0.8333, 0.4811], ["Ga", 0.5, 0.0, 0.4811], ["Ga", 0.6667, 0.3333, 0.4811], ["Ga", 0.8333, 0.6667, 0.4811], ["Ga", 0.8333, 0.1667, 0.4811], ["N", 0.1667, 0.6667, 0.4676], ["N", 0.3333, 1.0, 0.4676], ["N", 0.1667, 0.1667, 0.4676], ["N", 0.3333, 0.5, 0.4676], ["N", 0.5, 0.8333, 0.4676], ["N", 0.5, 0.3333, 0.4676], ["N", 0.6667, 0.6667, 0.4676], ["N", 0.8333, 1.0, 0.4676], ["N", 0.6667, 0.1667, 0.4676], ["N", 0.8333, 0.5, 0.4676], ["N", 0.0, 0.8333, 0.4676], ["N", 1.0, 0.3333, 0.4676], ["Ga", 0.1667, 0.6667, 0.4264], ["Ga", 0.3333, 1.0, 0.4264], ["Ga", 0.1667, 0.1667, 0.4264], ["Ga", 0.3333, 0.5, 0.4264], ["Ga", 0.5, 0.8333, 0.4264], ["Ga", 0.5, 0.3333, 0.4264], ["Ga", 0.6667, 0.6667, 0.4264], ["Ga", 0.8333, 1.0, 0.4264], ["Ga", 0.6667, 0.1667, 0.4264], ["Ga", 0.8333, 0.5, 0.4264], ["Ga", 0.0, 0.8333, 0.4264], ["Ga", 1.0, 0.3333, 0.4264], ["N", 0.0, 0.5, 0.413], ["N", 0.1667, 0.8333, 0.413], ["N", 0.0, 0.0, 0.413], ["N", 0.1667, 0.3333, 0.413], ["N", 0.3333, 0.6667, 0.413], ["N", 0.3333, 0.1667, 0.413], ["N", 0.5, 0.5, 0.413], ["N", 0.6667, 0.8333, 0.413], ["N", 0.5, 0.0, 0.413], ["N", 0.6667, 0.3333, 0.413], ["N", 0.8333, 0.6667, 0.413], ["N", 0.8333, 0.1667, 0.413], ["Ga", 0.0, 0.5, 0.3718], ["Ga", 0.1667, 0.8333, 0.3718], ["Ga", 0.0, 0.0, 0.3718], ["Ga", 0.1667, 0.3333, 0.3718], ["Ga", 0.3333, 0.6667, 0.3718], ["Ga", 0.3333, 0.1667, 0.3718], ["Ga", 0.5, 0.5, 0.3718], ["Ga", 0.6667, 0.8333, 0.3718], ["Ga", 0.5, 0.0, 0.3718], ["Ga", 0.6667, 0.3333, 0.3718], ["Ga", 0.8333, 0.6667, 0.3718], ["Ga", 0.8333, 0.1667, 0.3718], ["N", 0.1667, 0.6667, 0.3583], ["N", 0.3333, 1.0, 0.3583], ["N", 0.1667, 0.1667, 0.3583], ["N", 0.3333, 0.5, 0.3583], ["N", 0.5, 0.8333, 0.3583], ["N", 0.5, 0.3333, 0.3583], ["N", 0.6667, 0.6667, 0.3583], ["N", 0.8333, 1.0, 0.3583], ["N", 0.6667, 0.1667, 0.3583], ["N", 0.8333, 0.5, 0.3583], ["N", 0.0, 0.8333, 0.3583], ["N", 1.0, 0.3333, 0.3583], ["H", 0.3333, 1.0, 0.3369], ["H", 0.1667, 0.1667, 0.3369], ["H", 0.3333, 0.5, 0.3369], ["H", 0.5, 0.8333, 0.3369], ["H", 0.6667, 0.6667, 0.3369], ["H", 0.6667, 0.1667, 0.3369], ["H", 0.8333, 0.5, 0.3369], ["H", 0.0, 0.8333, 0.3369], ["H", 1.0, 0.3333, 0.3369], ["Ga", 0.0, 0.5009, 0.0009], ["Ga", 0.1683, 0.8345, 0.0014], ["Ga", 0.9996, 0.0014, 0.0005], ["Ga", 0.167, 0.3355, 0.0016], ["Ga", 0.335, 0.6675, 0.0008], ["Ga", 0.3274, 0.165, 0.9984], ["Ga", 0.4999, 0.5007, 0.0014], ["Ga", 0.6688, 0.8345, 0.9994], ["Ga", 0.502, 0.0007, 0.9994], ["Ga", 0.6612, 0.3262, 0.9971], ["Ga", 0.8362, 0.6692, 0.0004], ["Ga", 0.8343, 0.1696, 0.0009], ["N", 0.1676, 0.6662, 0.0143], ["N", 0.3354, 0.0029, 0.0129], ["N", 0.1651, 0.1679, 0.0139], ["N", 0.3333, 0.5018, 0.0146], ["N", 0.5018, 0.8334, 0.0129], ["N", 0.4972, 0.3305, 0.0122], ["N", 0.6682, 0.6674, 0.0135], ["N", 0.8332, 0.0018, 0.0135], ["N", 0.6671, 0.1667, 0.0137], ["N", 0.8293, 0.4967, 0.0118], ["N", 0.003, 0.8364, 0.0141], ["N", 0.0012, 0.3364, 0.0144], ["Ga", 0.1669, 0.6664, 0.055], ["Ga", 0.3341, 0.0011, 0.0541], ["Ga", 0.1667, 0.1667, 0.0546], ["Ga", 0.3331, 0.5003, 0.0551], ["Ga", 0.5006, 0.8337, 0.0543], ["Ga", 0.4996, 0.3322, 0.0538], ["Ga", 0.667, 0.6672, 0.0545], ["Ga", 0.8333, 0.0004, 0.0545], ["Ga", 0.6667, 0.167, 0.0543], ["Ga", 0.832, 0.4988, 0.0538], ["Ga", 0.0006, 0.834, 0.0548], ["Ga", 0.0002, 0.3338, 0.055], ["N", 0.0, 0.5, 0.0681], ["N", 0.1667, 0.8333, 0.0681], ["N", 0.0, 0.0, 0.0681], ["N", 0.1667, 0.3333, 0.0681], ["N", 0.3333, 0.6667, 0.0681], ["N", 0.3333, 0.1667, 0.0681], ["N", 0.5, 0.5, 0.0681], ["N", 0.6667, 0.8333, 0.0681], ["N", 0.5, 0.0, 0.0681], ["N", 0.6667, 0.3333, 0.0681], ["N", 0.8333, 0.6667, 0.0681], ["N", 0.8333, 0.1667, 0.0681], ["Ga", 0.0, 0.5, 0.1093], ["Ga", 0.1667, 0.8333, 0.1093], ["Ga", 0.0, 0.0, 0.1093], ["Ga", 0.1667, 0.3333, 0.1093], ["Ga", 0.3333, 0.6667, 0.1093], ["Ga", 0.3333, 0.1667, 0.1093], ["Ga", 0.5, 0.5, 0.1093], ["Ga", 0.6667, 0.8333, 0.1093], ["Ga", 0.5, 0.0, 0.1093], ["Ga", 0.6667, 0.3333, 0.1093], ["Ga", 0.8333, 0.6667, 0.1093], ["Ga", 0.8333, 0.1667, 0.1093], ["N", 0.1667, 0.6667, 0.1228], ["N", 0.3333, 1.0, 0.1228], ["N", 0.1667, 0.1667, 0.1228], ["N", 0.3333, 0.5, 0.1228], ["N", 0.5, 0.8333, 0.1228], ["N", 0.5, 0.3333, 0.1228], ["N", 0.6667, 0.6667, 0.1228], ["N", 0.8333, 1.0, 0.1228], ["N", 0.6667, 0.1667, 0.1228], ["N", 0.8333, 0.5, 0.1228], ["N", 0.0, 0.8333, 0.1228], ["N", 1.0, 0.3333, 0.1228], ["Ga", 0.1667, 0.6667, 0.1639], ["Ga", 0.3333, 1.0, 0.1639], ["Ga", 0.1667, 0.1667, 0.1639], ["Ga", 0.3333, 0.5, 0.1639], ["Ga", 0.5, 0.8333, 0.1639], ["Ga", 0.5, 0.3333, 0.1639], ["Ga", 0.6667, 0.6667, 0.1639], ["Ga", 0.8333, 1.0, 0.1639], ["Ga", 0.6667, 0.1667, 0.1639], ["Ga", 0.8333, 0.5, 0.1639], ["Ga", 0.0, 0.8333, 0.1639], ["Ga", 1.0, 0.3333, 0.1639], ["N", 0.0, 0.5, 0.1774], ["N", 0.1667, 0.8333, 0.1774], ["N", 0.0, 0.0, 0.1774], ["N", 0.1667, 0.3333, 0.1774], ["N", 0.3333, 0.6667, 0.1774], ["N", 0.3333, 0.1667, 0.1774], ["N", 0.5, 0.5, 0.1774], ["N", 0.6667, 0.8333, 0.1774], ["N", 0.5, 0.0, 0.1774], ["N", 0.6667, 0.3333, 0.1774], ["N", 0.8333, 0.6667, 0.1774], ["N", 0.8333, 0.1667, 0.1774], ["Ga", 0.0, 0.5, 0.2186], ["Ga", 0.1667, 0.8333, 0.2186], ["Ga", 0.0, 0.0, 0.2186], ["Ga", 0.1667, 0.3333, 0.2186], ["Ga", 0.3333, 0.6667, 0.2186], ["Ga", 0.3333, 0.1667, 0.2186], ["Ga", 0.5, 0.5, 0.2186], ["Ga", 0.6667, 0.8333, 0.2186], ["Ga", 0.5, 0.0, 0.2186], ["Ga", 0.6667, 0.3333, 0.2186], ["Ga", 0.8333, 0.6667, 0.2186], ["Ga", 0.8333, 0.1667, 0.2186], ["N", 0.1667, 0.6667, 0.2321], ["N", 0.3333, 1.0, 0.2321], ["N", 0.1667, 0.1667, 0.2321], ["N", 0.3333, 0.5, 0.2321], ["N", 0.5, 0.8333, 0.2321], ["N", 0.5, 0.3333, 0.2321], ["N", 0.6667, 0.6667, 0.2321], ["N", 0.8333, 1.0, 0.2321], ["N", 0.6667, 0.1667, 0.2321], ["N", 0.8333, 0.5, 0.2321], ["N", 0.0, 0.8333, 0.2321], ["N", 1.0, 0.3333, 0.2321], ["H", 0.3333, 1.0, 0.2535], ["H", 0.1667, 0.1667, 0.2535], ["H", 0.3333, 0.5, 0.2535], ["H", 0.5, 0.8333, 0.2535], ["H", 0.6667, 0.6667, 0.2535], ["H", 0.6667, 0.1667, 0.2535], ["H", 0.8333, 0.5, 0.2535], ["H", 0.0, 0.8333, 0.2535], ["H", 1.0, 0.3333, 0.2535], ["O", 0.6982, 0.1348, 0.9082], ["Ta", 0.1392, 0.1109, 0.9332], ["O", 0.6526, 0.2707, 0.7947], ["O", 0.9908, 0.5196, 0.627], ["Ta", 0.9999, 0.3269, 0.9375], ["O", 0.5149, 0.0018, 0.9614], ["O", 0.9973, 0.9223, 0.9149], ["Ta", 0.6203, 0.6522, 0.8862], ["O", 0.9361, 0.0808, 0.7894], ["O", 0.7765, 0.9123, 0.7238], ["O", 0.9806, 0.859, 0.7249], ["O", 0.5913, 0.2371, 0.7381], ["Nb", 0.0647, 0.5713, 0.7663], ["O", 0.0224, 0.5098, 0.961], ["O", 0.0295, 0.1925, 0.9187], ["O", 0.2919, 0.0236, 0.7243], ["O", 0.273, 0.2785, 0.8563], ["Ta", 0.2666, 0.9145, 0.8833], ["O", 0.0832, 0.4067, 0.7675], ["O", 0.1705, 0.8027, 0.6305], ["O", 0.1765, 0.8033, 0.9636], ["O", 0.865, 0.2122, 0.9631], ["Ta", 0.0966, 0.2371, 0.7715], ["Ta", 0.0287, 0.4301, 0.8337], ["O", 0.0142, 0.1846, 0.735], ["O", 0.4339, 0.0171, 0.8035], ["O", 0.9084, 0.4527, 0.8576], ["Ta", 0.3181, 0.3606, 0.8198], ["O", 0.1531, 0.3226, 0.628], ["O", 0.8686, 0.317, 0.7214], ["O", 0.116, 0.5775, 0.7267], ["Ta", 0.5628, 0.1351, 0.9325], ["O", 0.3956, 0.7661, 0.8043], ["O", 0.5332, 0.2599, 0.9064], ["O", 0.5086, 0.5382, 0.6303], ["O", 0.4475, 0.2943, 0.8162], ["Ta", 0.9849, 0.6555, 0.6496], ["O", 0.4673, 0.9495, 0.7455], ["O", 0.337, 0.8315, 0.8586], ["O", 0.5081, 0.2132, 0.6854], ["O", 0.8488, 0.6626, 0.6277], ["Nb", 0.801, 0.2724, 0.8789], ["O", 0.402, 0.9872, 0.9118], ["O", 0.8742, 0.4897, 0.7626], ["O", 0.788, 0.7051, 0.8618], ["O", 0.4145, 0.5482, 0.8231], ["O", 0.662, 0.8411, 0.6273], ["Ta", 0.3455, 0.4968, 0.9373], ["Ta", 0.5389, 0.9093, 0.7801], ["O", 0.9985, 0.0368, 0.6295], ["Ta", 0.479, 0.1425, 0.6488], ["O", 0.2388, 0.0841, 0.9024], ["Ta", 0.0003, 0.4587, 0.6979], ["Ta", 0.1739, 0.6673, 0.9411], ["O", 0.4712, 0.5053, 0.9637], ["O", 0.168, 0.347, 0.9624], ["O", 0.0904, 0.8808, 0.8664], ["O", 0.5938, 0.7998, 0.7671], ["Ta", 0.3238, 0.7888, 0.6554], ["O", 0.8654, 0.708, 0.9629], ["Ta", 0.1388, 0.9304, 0.7475], ["Nb", 0.8791, 0.8696, 0.6922], ["O", 0.466, 0.9757, 0.6292], ["Ta", 0.9216, 0.8821, 0.8736], ["O", 0.9194, 0.227, 0.8597], ["Ta", 0.8196, 0.093, 0.7217], ["Nb", 0.7386, 0.287, 0.7619], ["O", 0.0371, 0.3388, 0.677], ["Ta", 0.9975, 0.1894, 0.6474], ["O", 0.3081, 0.3244, 0.9175], ["O", 0.1643, 0.7456, 0.9065], ["O", 0.1386, 0.0662, 0.7688], ["O", 0.6976, 0.8392, 0.9611], ["O", 0.6736, 0.9941, 0.813], ["O", 0.0745, 0.571, 0.8071], ["O", 0.288, 0.3311, 0.7785], ["O", 0.2072, 0.5385, 0.8522], ["O", 0.3837, 0.1094, 0.8599], ["O", 0.6299, 0.277, 0.6288], ["Ta", 0.4849, 0.0674, 0.714], ["O", 0.74, 0.1102, 0.7583], ["O", 0.1574, 0.6568, 0.673], ["O", 0.6319, 0.2826, 0.9596], ["O", 0.9158, 0.9999, 0.8465], ["O", 0.7057, 0.6353, 0.9196], ["O", 0.1163, 0.3045, 0.8165], ["O", 0.7043, 0.7307, 0.6776], ["O", 0.2742, 0.1384, 0.9607], ["Ta", 0.5055, 0.1668, 0.8257], ["O", 0.9879, 0.8211, 0.6714], ["O", 0.5424, 0.7441, 0.8608], ["O", 0.8506, 0.1811, 0.6282], ["O", 0.1315, 0.7733, 0.7655], ["O", 0.6567, 0.0713, 0.702], ["O", 0.4607, 0.621, 0.9104], ["O", 0.6567, 0.207, 0.8518], ["O", 0.4493, 0.7442, 0.6754], ["O", 0.9079, 0.3801, 0.911], ["O", 0.5266, 0.4606, 0.8757], ["Nb", 0.5588, 0.6983, 0.6511], ["O", 0.3631, 0.6879, 0.6269], ["O", 0.3906, 0.9571, 0.6784], ["Ta", 0.3811, 0.6975, 0.8409], ["Ta", 0.3894, 0.2677, 0.8861], ["O", 0.3381, 0.1533, 0.6304], ["O", 0.8915, 0.5255, 0.6804], ["O", 0.7657, 0.861, 0.8988], ["O", 0.8822, 0.282, 0.8093], ["Nb", 0.8589, 0.1046, 0.8215], ["O", 0.9186, 0.0577, 0.6828], ["Ta", 0.8201, 0.8123, 0.9391], ["O", 0.1768, 0.5007, 0.9216], ["O", 0.9903, 0.001, 0.9614], ["O", 0.3273, 0.6581, 0.9605]]}, "definitions": "The barrier for holes is the channel's valence edge less the insulator's, and that for electrons is the insulator's conduction edge less the channel's. By our own rule, the glass's valence edge passes over one filled level for every 20 anions, which in oxides usually puts it 0.2 to 0.7 eV under the highest, and with nitrogen can put it further. Its conduction edge passes over up to as many empty levels that are spread over fewer than ten atoms.", "run_times": ["r²SCAN and HSE06 on the channel's crystal (4 atoms): 11 s on 16 vCPUs (Intel Xeon).", "melt, quench and vibrations of the glass with PET-MAD, 6 runs (105 atoms): 1,730 to 3,274 s each on 4 vCPUs (AMD EPYC).", "r²SCAN relaxation of the glass in the DFT code, 6 runs (105 atoms): 394 to 1,027 s each on 16 vCPUs (Intel Xeon).", "levels of the glass in the DFT code, once with HSE06 and twice with dielectric-dependent PBE0, 6 runs (105 atoms): 296 to 383 s each on 16 vCPUs (AMD EPYC).", "melt and quench of the insulator on the channel with PET-MAD, 10 runs (282 atoms): 1,090 to 1,834 s each on 16 vCPUs (AMD EPYC, Intel Xeon).", "r²SCAN relaxation of the stack in the DFT code, 10 runs (372 atoms): 410 to 1,244 s each on 16 vCPUs (AMD EPYC, Intel Xeon)."]}